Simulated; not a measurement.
{"formula": "MoOCl3", "space_group": "P2_1/c", "property": "band gap and magnetic moments under pressure", "method": {"name": "r²SCAN+U+rVV10 (U = 2.7 eV on Mo), from cells of slightly less and more volume with the shape and atoms relaxed, at 0 K", "program": "dft", "known_error": "In our tests of r²SCAN on nine mostly stiff crystals without moments, the gap's dE/d ln V was on average 1.0 eV from the measured one and its dE/dP 7 meV per GPa, though a soft crystal's error per GPa can be many times that, and those tests say nothing of a magnet's slopes."}, "notes": ["Its molecules, chains or layers are only weakly bound to one another, so the modulus, and any slope per GPa, is rough.", "The remaining notes are on the crystal's structure and ground state.", "A real form can lie above another if it is made at high pressure or temperature. DFT can also misrank two forms, as r²SCAN puts rutile above anatase, and hcp Co above bcc.", "r²SCAN+U+rVV10 can choose the wrong magnetic order, or give one to a crystal that really has none.", "A U can give moments to a compound with one d electron that really has none, as it does the metal SrVO₃, and VO₂, whose ions really pair."], "caution": "Some of these results are doubtful; see the notes after them.", "values": {"gap_slope_with_pressure_meV_per_GPa": -17.2, "gap_slope_with_log_volume_eV": 0.24, "least_direct_gap_slope_with_log_volume_eV": 0.24, "log_moment_slope_with_log_volume": 0.04, "hydrostatic_bulk_modulus_GPa": 14.1}, "structure": {"cell": {"a": 5.664, "b": 13.389, "c": 6.04, "beta": 92.32}, "sites": [["Mo", "4e", 0.0132, 0.1585, 0.3077], ["O", "4e", 0.1795, 0.5767, 0.1056], ["Cl", "4e", 0.1917, 0.6908, 0.5557], ["Cl", "4e", 0.2739, 0.1829, 0.6162], ["Cl", "4e", 0.289, 0.0622, 0.1413]], "relaxed_in": "r²SCAN+U+rVV10 (U = 2.7 eV on Mo)", "starting_structure": "a measured one from the Crystallography Open Database"}, "ground_state": {"method": "r²SCAN+U+rVV10", "program": "dft", "energy_above_hull_meV_per_atom": 27, "band_gap_eV": 2.53, "magnetic_order": "antiferromagnetic", "kind_of_order_is_decided_in_this_method": false}, "notes_on_the_results": {"notes": ["With 2% less and more volume (steps of 0.02 in ln V), and the shape and atoms relaxed, in the same magnetic order, the pressure changes by +0.31 and −0.25 GPa, which is a bulk modulus of 14.1 GPa. Each 1% of volume changes a by 0.49%, b by 0.35% and c by 0.16%, and the angles too.", "The r²SCAN+U+rVV10 gap changes by −5 meV when squeezed and by +4 meV when stretched, so dE/d ln V is 0.24 eV and dE/dP is −17.2 meV per GPa.", "The gap stays direct, so the least direct gap has nearly the same slope.", "The integral of the spin density's size, which is 0.27 μB per atom, changes by −0.09% when squeezed and by +0.09% when stretched, so d ln m/d ln V is 0.04.", "A slope of under 1 eV in the volume is within the method's error, so even its sign is unsure.", "The remaining notes are on the crystal's structure and ground state.", "The crystal lies 27 meV per atom above another structure of this formula, one from our own calculations in space group P-42_1m.", "The magnetic order is undecided, since the lowest states are too close to rank with confidence.", "The gap depends on the order: in r²SCAN+U+rVV10 and on the same k-points, another state, with a net moment of 1.0 μB per formula unit, has a gap that is 0.06 eV narrower.", "The gap in r²SCAN+U+rVV10 may be too narrow, but a U on Mo or W can also open a gap in a crystal that is really a metal."]}, "run_times": {"this_property": ["r²SCAN+U+rVV10 relaxation in a fixed cell, 9 runs (20 atoms, 80 k-points, spin-polarised): from 57 s (3 steps) to 2.2 min (6 steps) on 16 vCPUs (AMD EPYC), summing to 14 min.", "r²SCAN+U+rVV10 single point with band energies, 3 runs (20 atoms, 80 k-points, bands at 32 k-points, spin-polarised): 38 to 49 s each on 16 vCPUs (AMD EPYC), summing to 2.1 min.", "Together these used 4.2 vCPU-hours."]}}